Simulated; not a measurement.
{"formula": "NiCoSe6", "space_group": "P-1", "property": "altermagnetism and spin splitting", "method": {"name": "r²SCAN", "program": "dft", "known_error": "Its classing of a given order agreed with a second analysis for all 137 antiferromagnets in our tests, so it is as sure as the calculated order and structure."}, "notes": ["The remaining notes are on the crystal's structure and ground state.", "r²SCAN can give a metal moments that are too large, or that the real one lacks, and can choose the wrong order."], "caution": "The crystal's structure or ground state is in some doubt; see the notes after the results.", "structure": {"cell": {"a": 5.748, "b": 5.83, "c": 6.115, "alpha": 63.43, "beta": 61.68, "gamma": 86.42}, "sites": [["Ni", "1a", 0, 0, 0], ["Co", "1e", 0.5, 0.5, 0], ["Se", "2i", 0.1952, 0.6854, 0.8523], ["Se", "2i", 0.2018, 0.4159, 0.4847], ["Se", "2i", 0.3147, 0.0771, 0.127]], "relaxed_in": "r²SCAN", "starting_structure": "a calculated one from the Alexandria database"}, "values": {"is_altermagnet": false, "largest_spin_moment_within_a_sphere_μB": 0.73}, "ground_state": {"method": "r²SCAN", "program": "dft", "energy_above_hull_meV_per_atom": 104, "magnetic_order": "antiferromagnetic"}, "notes_on_the_results": {"notes": ["In the calculated order, spins are parallel out to 5.83 Å, and opposed in all of the Ni–Ni pairs at 6.09 Å and in all at 6.12 Å. The real crystal's pattern can be another.", "It isn't an altermagnet, since a translation takes one spin's atoms to the other's, which makes the two spins' bands the same at every k-point. None of the orders that were searched is one.", "The remaining notes are on the crystal's structure and ground state.", "The ground state's bands, in r²SCAN, touch or overlap only slightly, and that functional can close a real gap."]}}